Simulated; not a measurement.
{"series": "Knocking the modifier's own atom off bare Ru(0001), along the normal (9 in the cell, or 11.9 per nm²)", "what_changes": "the modifier, and with it the site", "about": "These values are gathered from the members' own records, and the series may have further members that aren't given here. A pair of members is compared in the methods that have both. The methods disagree on it if two put it in opposite orders, each by more than any stated margin, and it's otherwise too close to tell if one is within that margin. Signs are counted likewise. A percentage is null where the mean size is within the margin. Agreement between methods doesn't show that they're right.", "quantities": [{"quantity": "the least kick that takes it off, in eV", "methods_and_checks": ["Molecular dynamics in r²SCAN in VASP, on few k-points, with each threshold found to within 3%. Where surfaces are compared, each has one site, chosen for its few bonds to the host, and beside a foreign atom if any is. It needn't be the easiest site. A group's atoms all get the same velocity, and the threshold for a recoil of just one of them could be quite different. A sample was searched again in other functionals. Three thresholds in r²SCAN were checked against electron-beam damage. A threshold's largest part is the energy to free an atom, which was checked by 24 elements' cohesive energies, without zero-point or spin–orbit terms. In r²SCAN those are a mean of 0.36 eV (6%) off, and the differences between elements 0.51 eV (25%), of which 94% have the right sign. The three thresholds meet the marks that were set beforehand, but those differences miss theirs, of 20%, so a comparison between elemental solids is rough."], "members": [{"member": "added Cl: Cl from atom 38, with 1 bond to Ru", "r²SCAN": 2.85}, {"member": "added O: O from atom 36, with 3 bonds to Ru", "r²SCAN": 5.25}]}, {"quantity": "the frozen removal energy, in eV", "methods_and_checks": ["In VASP, on few k-points. The energy to take the kicked atoms far away with every atom frozen, theirs and the slab's, as single points on the r²SCAN structure. The slab and the free atoms are each neutral, and each the lowest that a few starting spins led to. The other methods start from r²SCAN's electronic states, and only rVV10 has long-range dispersion. Nothing relaxes, so it's more than a desorption energy. It can't be measured."], "members": [{"member": "added Cl: Cl from atom 38, with 1 bond to Ru", "r²SCAN": 2.85, "r²SCAN+rVV10": 3.11, "PBEsol": 3.25, "RPBE": 2.27}, {"member": "added O: O from atom 36, with 3 bonds to Ru", "r²SCAN": 5.06, "r²SCAN+rVV10": 5.2, "PBEsol": 5.79, "RPBE": 4.6}], "agreement": {"margin": 0.1, "all methods": {"on_each_member's_sign": {"agree": 2, "disagree": 0}, "on_each_pair's_order": {"agree": 1, "disagree": 0}}, "r²SCAN+rVV10 against r²SCAN": {"on_each_member's_sign": {"agree": 2, "disagree": 0}, "on_each_pair's_order": {"agree": 1, "disagree": 0}, "mean_difference": 0.2, "mean_absolute_difference_as_percent_of_the_mean_size": 5.1, "mean_absolute_difference_in_changes_between_members_as_percent_of_their_mean_size": 5.4}, "PBEsol against r²SCAN": {"on_each_member's_sign": {"agree": 2, "disagree": 0}, "on_each_pair's_order": {"agree": 1, "disagree": 0}, "mean_difference": 0.565, "mean_absolute_difference_as_percent_of_the_mean_size": 14.3, "mean_absolute_difference_in_changes_between_members_as_percent_of_their_mean_size": 14.9}, "RPBE against r²SCAN": {"on_each_member's_sign": {"agree": 2, "disagree": 0}, "on_each_pair's_order": {"agree": 1, "disagree": 0}, "mean_difference": -0.52, "mean_absolute_difference_as_percent_of_the_mean_size": 13.1, "mean_absolute_difference_in_changes_between_members_as_percent_of_their_mean_size": 5.4}}}]}